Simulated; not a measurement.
{"formula": "PbInBr3", "space_group": "P2_1/m", "property": "lattice thermal conductivity", "of": {"temperature_K": 300}, "method": {"name": "the phonons' Boltzmann equation with three-phonon, four-phonon and isotope scattering, and wave-like tunnelling between branches, on forces from r²SCAN+rVV10", "program": "The DFT code, phono3py 4.13 and FourPhonon 1.3, with our own scripts for the force constants", "known_error": "In our tests near 300 K, some in PBEsol, crystals that were too anharmonic for this method or had imaginary modes came out at 0.3 to 4 times the measured value."}, "notes": ["The crystal is taken as perfectly ordered, and any mixing of its elements on one kind of site, as in a solid solution, would usually lower the conductivity, and greatly if their masses differ widely.", "An element's sites are numbered in the order in which the structure lists them.", "Wavevectors q are in the reciprocal axes of the conventional cell.", "The vibrations are calculated without spin–orbit coupling, which can shift them with such heavy atoms.", "The remaining notes are on the crystal's structure and ground state.", "Without spin–orbit coupling, the gap in r²SCAN+rVV10 of a halide of Tl or Pb is typically about 10% too narrow.", "With spin–orbit coupling a gap in r²SCAN+rVV10 is usually too narrow, so it needn't be nearer the real one than the gap without."], "caution": "Some of these results are doubtful; see the notes after them.", "values": {"conductivity_W_per_m_K": null}, "structure": {"cell": {"a": 8.664, "b": 4.417, "c": 9.234, "beta": 95.36}, "sites": [["Pb", "2e", 0.1619, 0.25, 0.1583], ["In", "2e", 0.6296, 0.25, 0.3017], ["Br", "2e", 0.087, 0.25, 0.8188], ["Br", "2e", 0.3021, 0.25, 0.4586], ["Br", "2e", 0.618, 0.25, 0.8892]], "relaxed_in": "r²SCAN+rVV10", "starting_structure": "a calculated one from the Alexandria database"}, "ground_state": {"method": "r²SCAN+rVV10", "program": "dft", "energy_above_hull_meV_per_atom": 47, "magnetic_order": "none"}, "notes_on_the_results": {"notes": ["The conductivity isn't settled, since in displacements as large as thermal motion's at 300 K the cubic forces are 30.4% of the harmonic ones, and we trust force constants of the lattice at rest only up to 30%. The fitted force constants give no imaginary phonon.", "Its phonons' widths are on average 15.6% of their frequencies, counting none as over 100%, where we trust this perturbation theory only up to 8%. The solution itself came to 0.29 W/(m K), as a mean over directions. That and the figures below may be far off, and count as no values. In our tests, crystals that were too anharmonic mostly came out at 0.4 to 0.9 times their measured conductivities, but CuI at 4 times. The force constants were fitted to the forces in 142 randomly displaced supercells, with Born charges found by perturbation theory with r²SCAN.", "By direction, the solution came to 0.23 W/(m K) along a, 0.36 along b and 0.28 along c, and its principal values are 0.22, 0.30 and 0.36. The lowest lies 24° from a.", "The heat capacity is 1.16 MJ/(m³ K). In displacements as large as classical thermal motion's, the cubic forces are 30% of the harmonic ones. The strongest bonds set that figure, which says little of a loosely held atom. Over all the modes, most of which carry little heat, the phonons' widths are on average 15.6% of their frequencies. Four-phonon collisions make 20% of the scattering of those that carry the heat.", "Half of the heat is carried by phonons below 19 cm⁻¹, and nine tenths below 106, in a spectrum that reaches 158. Half is carried by free paths of over 3.1 nm, in modes that hold 1.4% of the heat capacity. Half is carried by phonons that are faster than 1.0 km/s, and half by those that live longer than 3.0 ps. These medians follow whichever modes still carry the heat, so more scattering can raise them.", "By frequency, in steps of 20 cm⁻¹ from zero, the shares of the heat are 54, 19, 6, 5, 5, 5 and 5%, with 2% above 140. By branch, counted from the lowest at each wavevector, the first 6 carry 22, 22, 18, 3, 2 and 1%, and the other 24 together 31%.", "These are the 8 modes with the largest shares of the heat on this mesh of 945 wavevectors, each with its number of equivalent wavevectors, its frequency, speed and lifetime, and their joint share: branch 3 at q = (0, 1/15, 0), ×2, 12 cm⁻¹, 2.3 km/s, 14 ps, 2.5%; branch 1 at q = (1/9, 1/15, 0), ×4, 6 cm⁻¹, 1.1 km/s, 30 ps, 2.2%; branch 3 at q = (0, 0, 1/7), ×2, 11 cm⁻¹, 2.1 km/s, 14 ps, 2.0%; branch 3 at q = (1/9, 0, 0), ×2, 8 cm⁻¹, 1.9 km/s, 19 ps, 1.8%; branch 3 at q = (1/9, 1/15, 0), ×4, 16 cm⁻¹, 2.4 km/s, 5.5 ps, 1.7%; branch 2 at q = (0, 0, 1/7), ×2, 6 cm⁻¹, 1.2 km/s, 33 ps, 1.6%; branch 2 at q = (1/9, 0, 0), ×2, 7 cm⁻¹, 1.5 km/s, 25 ps, 1.5%; branch 3 at q = (0, 1/15, 1/7), ×4, 16 cm⁻¹, 2.1 km/s, 5.5 ps, 1.4%. The modes nearest Γ also stand for the longer waves that the mesh misses, so their shares, and those of the lowest frequencies, depend on the mesh. The four-phonon rates are sampled at random, so the lifetime and share of a mode that is scattered mostly that way can be far off.", "It would be 13% higher without four-phonon scattering, the same with one isotope of each element, and the same by relaxation times, which treat every collision as resisting the flow. Tunnelling between modes gives 52% of it, or 0.15 W/(m K), which is left out of the shares of the heat above. Our own correction for the longest sound waves, which phono3py's mesh samples poorly, gives 6% of the conductivity. In grains of 100 nm, whose walls scatter every phonon, it is 0.28 W/(m K), or 97% as much. That includes 0.15 W/(m K) of tunnelling, which was calculated again with the walls' scattering added to the modes' widths. Of the heat in those grains, tunnelling aside, half is carried below 20 cm⁻¹ and nine tenths below 108, and the lowest three branches carry 59%. With tunnelling, the conductivity within such a grain is 0.22 W/(m K) along a, 0.35 along b and 0.27 along c. Tunnelling isn't calculated again for the mean values without four-phonon scattering and with one isotope of each element, but is held at 0.15 W/(m K).", "By the fitted force constants, the lowest optical mode at Γ is 25 cm⁻¹, with 48% of its kinetic energy on Pb, 29% on Br (15% on Br1) and 23% on In; and the lowest mode of the waves that double the cell, at q = (1/2, 0, 1/2), is 14 cm⁻¹, with 43% of its kinetic energy on Br (23% on Br2 and 13% on Br1), 39% on Pb and 18% on In. Under 40 cm⁻¹ the fit can be off by tens of cm⁻¹, and can hide a weak instability. A mode can be low because its atoms are heavy, so these shares needn't show which atom is held most loosely.", "At 300 K its phonons are strongly damped. Heat then also shifts their frequencies, which is left out, and can change the value by a third or more.", "A separate calculation of its harmonic spectrum, by frozen waves, found no imaginary mode at its own wavevectors.", "The remaining notes are on the crystal's structure and ground state.", "Another structure of this formula, one built by analogy with a form of PbInCl₃, in space group Cmcm, lies 21 meV per atom below the crystal."]}, "run_times": {"this_property": ["Drawing of randomly displaced supercells: 2 s on 4 vCPUs (AMD EPYC).", "r²SCAN+rVV10 single point, 4 runs: from 9 s (30 atoms, 4 k-points) to 10 s (50 atoms, 1 k-point) on 4 vCPUs (AMD EPYC), summing to 37 s.", "r²SCAN+rVV10 single point, 142 runs: from 4 s (40 atoms, 4 k-points) to 36 s (50 atoms, 2×2×2 k-mesh) on 16 vCPUs, summing to 33 min.", "r²SCAN DFPT permittivity and Born charges with their ground state (10 atoms, 48 k-points, further k-points of its own for the field's response): 21 s on 16 vCPUs (Intel Xeon).", "phono3py and FourPhonon, phonon Boltzmann transport with three-phonon scattering and randomly sampled four-phonon processes, after a fit of force constants to given forces (10 atoms, 945 three-phonon q-points): 4.5 min on 16 vCPUs (AMD EPYC).", "Together these used 10 vCPU-hours."]}}